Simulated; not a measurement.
{"formula": "Ca11Si4O18S", "space_group": "I4/mmm", "property": "electronic permittivity and Born charges", "method": {"name": "HSE06 perturbation theory, with the ions held, on the structure from r²SCAN", "program": "dft", "known_error": "In our tests of HSE06 on 19 crystals without moments, the electronic permittivity was typically 2% from the measured one, and at worst 35% too low."}, "notes": ["The indices and the reflectance, at normal incidence, hold well below the gap and above the vibrations, and the polarisability is by Clausius and Mossotti's relation. A single permittivity is a mean over directions, and the single index and the reflectance follow from the mean electronic permittivity. The principal indices are listed lowest first, and the birefringence is their spread.", "Tensors have x along a and y in the plane of a and b, and a Born tensor is that of the atom at its site's listed position, with a row for each direction of the field. An element's sites are numbered in the structure's order.", "The remaining notes are on the crystal's structure and ground state.", "A measured crystal that otherwise matches it is reported with a distortion to a lower symmetry, which the calculated one lacks.", "The gap in r²SCAN is typically 20 to 30% too narrow, by our tests."], "caution": "Some of these results are doubtful; see the notes after them.", "structure": {"cell": {"a": 10.425, "c": 8.829}, "sites": [["Ca", "2a", 0, 0, 0], ["Ca", "4c", 0, 0.5, 0], ["Ca", "16n", 0, 0.2492, 0.3011], ["Si", "8h", 0.2107, 0.2107, 0], ["O", "4d", 0, 0.5, 0.25], ["O", "16l", 0.1813, 0.3642, 0], ["O", "16m", 0.1446, 0.1446, 0.149], ["S", "2b", 0, 0, 0.5]], "relaxed_in": "r²SCAN", "starting_structure": "a measured one from the Crystallography Open Database"}, "values": {"electronic_permittivity": 3.0, "refractive_index": 1.73, "principal_refractive_indices": [1.728, 1.728, 1.739], "birefringence": 0.011, "reflectance_below_the_gap": 0.072, "electronic_polarisability_Å3_per_formula_unit": 45.8, "electronic_permittivity_tensor": [[2.99, 0, 0], [0, 2.99, 0], [0, 0, 3.02]], "born_charges_e": [{"site": "Ca1", "mean": 2.4, "tensor": [[2.48, 0, 0], [0, 2.48, 0], [0, 0, 2.25]]}, {"site": "Ca2", "mean": 2.33, "tensor": [[2.45, 0, 0], [0, 1.95, 0], [0, 0, 2.6]]}, {"site": "Ca3", "mean": 2.38, "tensor": [[2.23, 0, 0], [0, 2.43, 0.04], [0, 0.09, 2.49]]}, {"site": "Si", "mean": 3.06, "tensor": [[3.1, 0.11, 0], [0.11, 3.1, 0], [0, 0, 2.99]]}, {"site": "O1", "mean": -2.25, "tensor": [[-2.06, 0, 0], [0, -2.06, 0], [0, 0, -2.62]]}, {"site": "O2", "mean": -2.0, "tensor": [[-1.76, 0.1, 0], [0.15, -2.57, 0], [0, 0, -1.67]]}, {"site": "O3", "mean": -1.99, "tensor": [[-1.81, -0.08, 0.31], [-0.08, -1.81, 0.31], [0.3, 0.3, -2.35]]}, {"site": "S", "mean": -1.98, "tensor": [[-1.99, 0, 0], [0, -1.99, 0], [0, 0, -1.97]]}]}, "measured": ["Measured on Ca11(SiO4)4O2S (jasmundite, I-4m2): refractive index 1.75 (at 589 nm)."], "ground_state": {"method": "r²SCAN", "program": "dft", "energy_above_hull_meV_per_atom": 21, "magnetic_order": "none"}, "notes_on_the_results": {"notes": ["The structure's stability wasn't tested in HSE06. In r²SCAN a vibration at Γ is imaginary, at 62i cm⁻¹.", "The remaining notes are on the crystal's structure and ground state.", "The crystal's relaxation began in space group I-4m2 with 34 atoms in the primitive cell, and ended within 0.03 Å of the higher symmetry of space group I4/mmm."]}, "run_times": {"this_property": ["HSE06 single point (34 atoms, 2×2×2 k-mesh): 19 s on 16 vCPUs (AMD EPYC).", "HSE06 DFPT permittivity and Born charges with their ground state (34 atoms, 2×2×2 k-mesh): 6.5 min on 16 vCPUs (AMD EPYC).", "Together these used 1.8 vCPU-hours."]}}